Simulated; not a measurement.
{"material": "amorphous Sb₅₈Se₂₂Te₂₀", "family": "selector and phase-change alloys", "design": {"base": "Sb", "second": "Te", "second_percent": 20, "third": "Se", "third_percent": 22, "fourth": null, "fourth_percent": 0}, "nominal_atomic_percent": {"Sb": 58.0, "Se": 22.0, "Te": 20.0}, "method": "One cell of this glass, which learned potentials quenched from the melt and DFT then relaxed. One cell's values scatter about the glass's. The melts were cooled under a load, which was chosen to bring six trial glasses near their measured densities. So fast a quench leaves more disorder than a real glass has, and the composition may really crystallise or unmix. The cells were relaxed in r²SCAN+rVV10 at one k-point, without spin, first by VASP and then more tightly by our DFT code, which moved this cell's atoms by up to 1.27 Å. The density, the neighbours, the spectrum and HSE06's levels are our DFT code's, of the cells as it left them. The moduli, the formation energy and any dielectric constant are VASP's, of the cells as VASP had left them. A cell counts as relaxed if no force is over 0.15 eV/Å. A learned potential proposes how the ions follow a strain or a field, and directions in which it slides are pinned. That can leave one cell's modulus a fifth too high. The moduli are Voigt's averages, an upper bound. Neighbours are counted within 0.4 Å of the sum of their covalent radii but not across four-membered rings, and their means are over the atoms. The mean bond length averages each kind of bond's median. The formation energy is from the elements' crystals and molecules, whose runs had their own cutoff and k-meshes, with no correction. The electrons' responses are plain r²SCAN's. The spectrum is our DFT code's, of independent electrons on a 2×2×2 mesh, with the empty bands raised by HSE06's shift. Tauc's line is fitted where α is 100,000 to 400,000 per cm. The index is at 1550 nm, from that spectrum alone. The index leaves out the defects' absorption, below the Tauc gap or under 0.25 eV in r²SCAN. A nearly gapless cell's index can be a fifth from the others'. In plain r²SCAN this cell's gap is 0.45 eV at Γ, but 0.25 eV on the spectrum's mesh, so a gap at Γ overstates its band gap.", "check_against_measurements": {"summary": "Against measurements on chalcogenide films and glasses, this method's mean error, and its root-mean-square error in a change, were: density 3% low and 4% (32 cases, and 1 with no value); Young's modulus 14% low and 20% (32 cases); index 7% high and 11% (18 cases); dielectric constant κ 4% high and 24% (8 cases, and 2 with no value); Tauc gap 22% low and 29% (27 cases). Over amorphous materials of all sorts, they were 1% high and 2% for 50 bond lengths, and 1% high and 13% for 53 coordination numbers. Between like materials the Tauc gap did no better than predicting no change. There were too few cases to judge dielectric constant κ. No formation energy or thermal conductivity was compared. The check didn't have our DFT code's relaxation, spectra and levels, so the errors with those are untested.", "properties": {"density": {"bar": "met", "least_change_taken_as_resolved": "10%"}, "Young's modulus": {"bar": "missed, with an error in a change of 20%, against a bar of 13% and 44% for predicting no change", "least_change_taken_as_resolved": "22%"}, "refractive index": {"bar": "missed, with an error in a change of 11%, against a bar of 3.5% and 22% for predicting no change", "least_change_taken_as_resolved": "13%"}, "mean bond length": {"bar": "missed, with an error in a change of 2.7% among films, against a bar of 2% and 22% for predicting no change", "least_change_taken_as_resolved": "4%"}, "mean coordination number": {"bar": "missed, with an error in a change of 13% (15% among films), against a bar of 10% and 69% for predicting no change", "least_change_taken_as_resolved": "17%"}}, "failed": {"Tauc gap, between like materials": "an error in a change of 29%, against a bar of 9% and 24% for predicting no change"}}, "atoms_in_the_cell": {"Sb": 58, "Se": 22, "Te": 20}, "density_g_per_cm3": 5.788, "youngs_modulus_gpa": null, "mean_coordination": 2.72, "mean_bond_length_angstrom": 2.818, "formation_energy_ev_per_atom": -0.008, "refractive_index": 5.039, "tauc_gap_ev": null, "bulk_modulus_gpa": null, "shear_modulus_gpa": null, "hse06_gap_between_levels_at_gamma_ev": 0.623, "failures": ["It gave no response to a field. The electrons didn't reach self-consistency."], "structure_from_the_learned_potential": {"cubic_cell_side_angstrom": 14.522, "positions_angstrom": {"Sb": [[12.511, 2.637, 1.528], [10.636, 0.132, 6.466], [13.911, 6.659, 11.991], [1.787, 1.841, 7.905], [4.544, 11.501, 11.354], [13.289, 0.542, 10.232], [11.264, 11.871, 7.975], [8.33, 3.733, 1.01], [10.21, 6.522, 3.646], [10.305, 7.479, 9.564], [13.419, 1.737, 5.849], [1.914, 12.305, 9.361], [0.065, 3.13, 10.206], [6.199, 4.548, 7.487], [6.503, 7.469, 7.874], [14.108, 12.976, 2.321], [7.223, 14.018, 9.333], [12.918, 1.23, 13.511], [7.888, 13.678, 6.569], [3.375, 0.716, 10.758], [2.796, 11.398, 14.107], [3.199, 0.728, 4.175], [3.969, 12.48, 7.349], [2.783, 7.516, 13.545], [0.246, 5.607, 6.043], [10.549, 4.606, 9.745], [4.454, 0.72, 8.047], [9.172, 7.163, 6.81], [13.086, 3.975, 7.839], [1.519, 2.813, 5.246], [6.195, 11.393, 8.998], [10.866, 10.013, 12.956], [8.484, 14.061, 13.054], [8.22, 4.692, 11.601], [9.348, 2.371, 4.973], [0.014, 14.056, 7.772], [13.103, 12.934, 14.073], [10.617, 5.548, 0.904], [9.715, 13.138, 10.487], [9.5, 1.354, 2.259], [5.282, 7.732, 12.071], [12.657, 9.483, 8.994], [1.58, 0.478, 1.71], [14.09, 9.363, 4.393], [6.477, 10.157, 13.189], [10.272, 10.363, 4.607], [1.855, 7.803, 9.547], [4.456, 3.409, 11.254], [3.994, 4.29, 0.294], [2.848, 6.61, 7.038], [13.649, 9.362, 0.191], [7.402, 12.307, 2.317], [6.109, 8.935, 5.435], [5.827, 7.018, 3.214], [1.304, 1.308, 13.377], [14.191, 5.837, 3.025], [3.612, 11.297, 3.459], [3.938, 5.013, 4.459]], "Se": [[12.735, 0.64, 3.215], [1.118, 10.576, 1.529], [12.235, 9.184, 2.552], [13.038, 7.727, 6.108], [7.142, 0.345, 1.759], [0.403, 3.627, 1.843], [9.101, 4.576, 7.413], [13.693, 6.73, 9.34], [5.808, 12.338, 4.439], [9.148, 10.634, 7.062], [5.118, 13.971, 12.175], [5.344, 2.464, 13.514], [2.019, 5.711, 11.748], [3.584, 9.465, 5.533], [7.856, 7.101, 10.61], [3.569, 4.45, 8.328], [4.332, 8.835, 9.757], [14.228, 6.865, 0.377], [1.095, 13.325, 12.751], [6.774, 3.196, 9.866], [11.178, 7.45, 12.244], [9.605, 12.704, 3.714]], "Te": [[10.766, 1.329, 9.097], [4.68, 9.61, 0.994], [12.601, 4.126, 12.156], [1.124, 9.493, 12.28], [4.903, 2.992, 2.628], [9.13, 7.918, 0.083], [11.817, 4.188, 4.516], [7.811, 4.977, 3.823], [6.655, 1.599, 5.761], [6.126, 6.112, 0.101], [2.457, 6.658, 2.752], [8.763, 10.425, 11.0], [10.188, 12.636, 0.211], [0.84, 10.096, 7.916], [9.596, 2.098, 13.077], [3.901, 13.54, 1.228], [8.222, 8.87, 2.574], [12.735, 11.756, 5.412], [12.839, 11.29, 11.209], [1.664, 12.971, 5.051]]}}, "structure_relaxed_by_dft": {"cubic_cell_side_angstrom": 14.822, "positions_angstrom": {"Sb": [[12.825, 2.535, 1.735], [10.907, 14.719, 6.676], [14.32, 6.8, 12.414], [1.854, 1.742, 8.148], [4.751, 11.954, 11.774], [13.529, 0.671, 10.397], [11.111, 11.862, 7.996], [8.545, 3.431, 0.888], [10.366, 6.62, 3.27], [10.231, 7.718, 9.477], [13.62, 2.06, 6.044], [1.756, 12.536, 9.762], [0.141, 3.226, 10.404], [6.114, 4.681, 7.546], [6.542, 7.666, 7.637], [14.376, 13.236, 2.35], [7.458, 14.441, 9.556], [13.194, 1.271, 13.961], [8.099, 14.028, 6.775], [3.63, 0.735, 10.993], [2.831, 11.739, 14.465], [3.09, 0.783, 4.245], [3.917, 12.694, 7.809], [2.946, 7.773, 13.842], [0.284, 5.747, 6.247], [10.542, 4.883, 9.93], [4.514, 0.638, 8.256], [9.25, 7.153, 6.82], [13.43, 4.159, 8.073], [1.515, 2.828, 5.526], [6.294, 11.817, 9.339], [10.932, 10.4, 13.19], [8.734, 14.433, 13.278], [8.212, 5.07, 11.758], [9.651, 2.33, 5.017], [0.086, 14.303, 8.109], [13.469, 13.259, 14.378], [10.875, 5.16, 0.769], [9.931, 13.557, 10.737], [9.739, 1.214, 2.296], [5.259, 7.981, 12.097], [12.871, 9.488, 9.208], [1.599, 0.402, 1.77], [14.383, 9.632, 4.647], [6.542, 10.268, 13.405], [10.448, 10.323, 4.548], [1.859, 8.1, 9.747], [4.517, 3.523, 11.366], [4.11, 4.494, 0.209], [2.809, 6.861, 7.197], [14.119, 9.587, 0.285], [7.523, 12.516, 2.63], [6.042, 9.094, 5.183], [6.18, 6.81, 3.348], [1.23, 1.398, 13.832], [14.541, 5.911, 3.194], [3.707, 11.603, 3.734], [4.108, 5.102, 4.407]], "Se": [[13.077, 0.52, 3.348], [1.22, 10.803, 1.615], [12.669, 9.373, 2.719], [13.384, 7.866, 6.282], [7.347, 0.219, 1.998], [0.347, 3.651, 2.039], [9.167, 4.612, 7.642], [13.873, 7.041, 9.763], [5.915, 12.632, 4.735], [9.144, 10.517, 6.955], [5.484, 14.432, 12.412], [5.566, 2.806, 13.651], [1.992, 5.918, 12.098], [3.566, 9.67, 5.628], [7.853, 7.456, 10.648], [3.595, 4.745, 8.485], [4.297, 9.233, 9.99], [14.772, 7.117, 0.547], [1.109, 13.817, 12.956], [6.721, 3.444, 9.87], [11.355, 7.761, 12.46], [9.836, 12.744, 3.821]], "Te": [[11.097, 1.456, 9.067], [4.782, 9.989, 0.833], [13.07, 4.26, 12.416], [1.263, 9.71, 12.632], [4.805, 3.019, 2.516], [9.409, 6.91, 13.899], [12.237, 4.203, 4.829], [8.223, 4.828, 4.008], [6.997, 1.611, 5.81], [6.098, 6.489, 0.41], [2.469, 6.679, 2.762], [8.978, 10.905, 11.172], [10.505, 13.044, 0.125], [0.806, 10.333, 8.192], [9.723, 2.248, 13.264], [3.964, 13.867, 1.275], [8.823, 8.864, 2.476], [12.912, 11.884, 5.685], [13.072, 11.255, 11.536], [1.828, 13.25, 5.197]]}}, "structure_as_vasp_had_left_it": {"cubic_cell_side_angstrom": 14.783, "positions_angstrom": {"Sb": [[12.721, 2.497, 1.626], [10.791, 14.512, 6.826], [14.295, 6.899, 12.49], [1.767, 1.693, 8.11], [4.709, 11.963, 11.724], [13.489, 0.646, 10.383], [10.783, 11.72, 8.44], [8.427, 3.594, 0.825], [10.301, 6.501, 3.43], [10.274, 7.797, 9.394], [13.546, 1.892, 5.986], [1.789, 12.399, 9.649], [0.128, 3.23, 10.367], [6.321, 4.669, 7.537], [6.462, 7.671, 7.625], [14.269, 13.166, 2.333], [7.387, 14.556, 9.699], [13.101, 1.201, 13.811], [7.963, 13.973, 6.931], [3.564, 0.842, 10.976], [2.835, 11.718, 14.347], [3.118, 0.713, 4.135], [3.948, 12.697, 7.692], [2.974, 7.895, 13.861], [0.403, 5.549, 6.224], [10.641, 4.965, 9.874], [4.459, 0.682, 8.218], [9.194, 7.221, 6.788], [13.348, 4.045, 7.988], [1.48, 2.734, 5.462], [6.317, 11.904, 9.328], [11.376, 10.378, 12.711], [8.55, 14.317, 13.52], [8.327, 5.151, 11.708], [9.582, 2.213, 5.022], [0.046, 14.178, 8.068], [13.225, 13.146, 14.359], [10.801, 5.333, 0.759], [9.849, 13.716, 10.957], [9.642, 1.351, 2.228], [5.335, 7.989, 12.157], [13.179, 9.275, 8.642], [1.487, 0.417, 1.727], [14.342, 9.665, 4.51], [6.609, 10.354, 13.334], [10.431, 10.479, 4.737], [1.976, 7.97, 9.77], [4.509, 3.633, 11.351], [3.872, 4.404, 0.265], [2.963, 6.685, 7.16], [13.997, 9.621, 0.255], [7.593, 12.532, 2.627], [6.048, 9.043, 5.105], [6.073, 6.711, 3.347], [1.207, 1.234, 13.679], [14.411, 5.718, 3.349], [3.698, 11.56, 3.645], [3.966, 5.006, 4.451]], "Se": [[12.901, 0.469, 3.259], [1.243, 10.744, 1.531], [12.568, 9.501, 2.613], [13.401, 7.739, 6.0], [7.269, 0.273, 2.01], [0.299, 3.538, 2.026], [9.239, 4.655, 7.596], [13.966, 6.998, 9.621], [5.89, 12.584, 4.673], [8.949, 10.467, 6.947], [5.336, 14.446, 12.474], [5.492, 2.863, 13.644], [2.101, 5.988, 12.174], [3.555, 9.565, 5.5], [7.926, 7.483, 10.625], [3.705, 4.505, 8.351], [4.383, 9.194, 10.018], [14.601, 7.137, 0.468], [1.048, 13.566, 12.915], [6.873, 3.571, 10.06], [11.401, 7.766, 12.327], [9.826, 12.893, 4.008]], "Te": [[11.076, 1.509, 9.075], [5.017, 10.146, 0.895], [13.079, 4.32, 12.446], [1.285, 9.756, 12.468], [4.75, 2.945, 2.541], [9.797, 7.852, 14.586], [12.121, 4.051, 4.799], [8.122, 4.729, 4.071], [6.901, 1.58, 5.858], [5.867, 6.386, 0.465], [2.355, 6.594, 2.754], [9.089, 10.932, 10.947], [10.367, 12.899, 0.343], [1.162, 10.153, 7.95], [9.614, 2.144, 13.321], [3.885, 13.858, 1.27], [8.579, 8.607, 2.529], [12.843, 11.718, 5.893], [13.29, 11.295, 10.821], [1.768, 13.143, 5.139]]}}, "notes_on_the_results": {"why_null": "Values of tauc_gap_ev that aren't known to be sound are left out. Values of youngs_modulus_gpa, bulk_modulus_gpa and shear_modulus_gpa that aren't known to be sound are left out."}, "run_times": ["melt and quench on a learned NEP in LAMMPS, and an anneal on PET-MAD-S 1.6, 6 runs (100 atoms): 887 to 1,460 s each on 4 vCPUs (AMD EPYC).", "r²SCAN+rVV10 relaxation in our DFT code, 6 runs (100 atoms): 124 to 304 s each on 8 vCPUs (AMD EPYC, Intel Xeon).", "r²SCAN optical spectrum and HSE06 levels in our DFT code, 6 runs (100 atoms): 121 to 244 s each on 16 vCPUs (AMD EPYC, Intel Xeon)."]}